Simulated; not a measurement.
{"formula": "SrYAuSe3", "space_group": "P2_1/m", "property": "lattice thermal conductivity", "of": {"temperature_K": 300}, "method": {"name": "harmonic phonons by finite displacements in r²SCAN+rVV10", "program": "Our DFT code for the forces and phonopy 4.13 for the interpolation, with our own scripts for the force constants and sums", "known_error": "In our tests of r²SCAN, 11 of 136 crystals with a measured structure had an imaginary mode, and in 7 crystals whose lowest mode was at 20i to 73i cm⁻¹, VASP's lay within 9 cm⁻¹ of it."}, "notes": ["Wavevectors q are in the reciprocal axes of the conventional cell.", "The values leave out spin–orbit coupling."], "caution": "The crystal's structure or ground state is in some doubt; see the notes after the results.", "structure": {"cell": {"a": 8.281, "b": 4.116, "c": 9.317, "beta": 104.65}, "sites": [["Sr", "2e", 0.2045, 0.25, 0.2492], ["Y", "2e", 0.68, 0.25, 0.1683], ["Au", "2e", 0.1074, 0.25, 0.5814], ["Se", "2e", 0.0874, 0.25, 0.8617], ["Se", "2e", 0.566, 0.25, 0.85], ["Se", "2e", 0.7194, 0.25, 0.4808]], "relaxed_in": "r²SCAN+rVV10", "starting_structure": "a calculated one from the Open Quantum Materials Database"}, "values": {"conductivity_W_per_m_K": null}, "ground_state": {"method": "r²SCAN+rVV10", "program": "our DFT code", "energy_above_hull_meV_per_atom": 44, "magnetic_order": "none"}, "notes_on_the_results": {"notes": ["No conductivity was calculated, since the Boltzmann equation needs every phonon to be real.", "There are imaginary modes at 4 of the 8 wavevectors that were calculated. The lowest calculated mode is 17i cm⁻¹ at q = (0, 1/2, 0). It has 89% of its kinetic energy on Au and 10% on Se. Au moves furthest. So the crystal would probably distort at 0 K, unless zero-point motion prevents it. Heat can make such a structure stable, which harmonic phonons can't show. The interpolation between the waves goes down to 28i cm⁻¹, which may be its own error.", "The remaining notes are on the crystal's structure and ground state.", "In r²SCAN+rVV10, a gap as narrow as this crystal's is often half the real one, or less."]}, "run_times": {"this_property": ["Our DFT code, r²SCAN+rVV10 single point, 97 runs: from 17 s (12 atoms, 192 k-points) to 2.7 min (24 atoms, 96 k-points) on 16 vCPUs, summing to 1.7 h.", "Our DFT code, r²SCAN DFPT permittivity and Born charges with their ground state (12 atoms, 120 k-points, further k-points of its own for the field's response): 1.9 min on 16 vCPUs (AMD EPYC).", "phonopy, phonon spectrum and thermal properties from given force constants (12 atoms): 6 s on 4 vCPUs (Intel Xeon).", "phonopy, phonon density of states from given force constants (12 atoms): 2 s on 4 vCPUs (Intel Xeon).", "Together these used 28 vCPU-hours."]}}